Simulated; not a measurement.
{"series": "dissociative adsorption, as the cover of the other sites changes (reaction: AsH₂C(CH₃)₃(g) → AsHC(CH₃)₃* + H*; crystal: Si; face: (001)-2×1; at the two atoms of one dimer (bare Si and bare Ge))", "what_changes": "the cover of the other sites", "about": "These values are gathered from the members' own records, and the series may have further members that aren't given here. A pair of members is compared in the methods that have both. The methods disagree on it if two put it in opposite orders, each by more than any stated margin, and it's otherwise too close to tell if one is within that margin. Signs are counted likewise. A percentage is null where the mean size is within the margin. Agreement between methods doesn't show that they're right.", "quantities": [{"quantity": "the barrier from the lowest earlier minimum on the surface to the saddle, in eV", "methods_and_checks": ["Plane-wave PAW DFT on slabs in the DFT code, with no zero-point terms. A learned potential proposed the structures, r²SCAN+rVV10 converged them, and any other method is a single point on those. This sort of step missed our check against measurements. Against 3 measured activation energies of hydrides' and HCl's sticking on Si(001) and Ge(001), with zero-point terms added and the lowest of our mechanisms for each, r²SCAN+rVV10 was off by 0.33 eV on average (98% of their mean size), and too low in each. On the same structures the error was 0.26 eV (77%) in HSE06-D3(BJ), 0.21 eV (62%) in rev-vdW-DF2, 0.19 eV (57%) in RPBE. An apparent activation energy of sticking is only a rough measure of the saddle's energy from the gas. RPBE has no dispersion term, so can put a state that dispersion binds, as it does a large adsorbed molecule, far too high. The methods' agreement is therefore also counted without it."], "members": [{"member": "H", "note": "Its reaction energy is for the product in which AsHC(CH₃)₃ goes to the Ge atom and H to the Si atom, and its other values are for a path on which AsHC(CH₃)₃ goes to the Si atom and H to the Ge atom.", "r²SCAN+rVV10": 0.55, "HSE06-D3(BJ)": 0.64, "rev-vdW-DF2": 0.55, "RPBE": 0.53, "ωB97M-V": 0.87}, {"member": "none", "note": "Its own record lists a doubt. Its reaction energy is for the product in which AsHC(CH₃)₃ goes to the Ge atom and H to the Si atom, and its other values are for a path on which AsHC(CH₃)₃ goes to the Si atom and H to the Ge atom.", "r²SCAN+rVV10": 0.7, "HSE06-D3(BJ)": 0.84, "rev-vdW-DF2": 0.7, "RPBE": 0.68}], "agreement": {"margin": 0.03, "all methods but RPBE": {"on_each_member's_sign": {"agree": 2, "disagree": 0}, "on_each_pair's_order": {"agree": 1, "disagree": 0}}, "all methods": {"on_each_member's_sign": {"agree": 2, "disagree": 0}, "on_each_pair's_order": {"agree": 1, "disagree": 0}}, "HSE06-D3(BJ) against r²SCAN+rVV10": {"on_each_member's_sign": {"agree": 2, "disagree": 0}, "on_each_pair's_order": {"agree": 1, "disagree": 0}, "mean_difference": 0.115, "mean_absolute_difference_as_percent_of_the_mean_size": 18.4, "mean_absolute_difference_in_changes_between_members_as_percent_of_their_mean_size": 33.3}, "rev-vdW-DF2 against r²SCAN+rVV10": {"on_each_member's_sign": {"agree": 2, "disagree": 0}, "on_each_pair's_order": {"agree": 1, "disagree": 0}, "mean_difference": 0.0, "mean_absolute_difference_as_percent_of_the_mean_size": 0.0, "mean_absolute_difference_in_changes_between_members_as_percent_of_their_mean_size": 0.0}, "RPBE against r²SCAN+rVV10": {"on_each_member's_sign": {"agree": 2, "disagree": 0}, "on_each_pair's_order": {"agree": 1, "disagree": 0}, "mean_difference": -0.02, "mean_absolute_difference_as_percent_of_the_mean_size": 3.2, "mean_absolute_difference_in_changes_between_members_as_percent_of_their_mean_size": 0.0}}}, {"quantity": "the largest rise on the whole way from the reactants to the products, any desorption included, in eV", "methods_and_checks": ["Plane-wave PAW DFT on slabs in the DFT code, with no zero-point terms. A learned potential proposed the structures, r²SCAN+rVV10 converged them, and any other method is a single point on those. This sort of step missed our check against measurements. Against 3 measured activation energies of hydrides' and HCl's sticking on Si(001) and Ge(001), with zero-point terms added and the lowest of our mechanisms for each, r²SCAN+rVV10 was off by 0.33 eV on average (98% of their mean size), and too low in each. On the same structures the error was 0.26 eV (77%) in HSE06-D3(BJ), 0.21 eV (62%) in rev-vdW-DF2, 0.19 eV (57%) in RPBE. An apparent activation energy of sticking is only a rough measure of the saddle's energy from the gas. RPBE has no dispersion term, so can put a state that dispersion binds, as it does a large adsorbed molecule, far too high. The methods' agreement is therefore also counted without it."], "members": [{"member": "H", "note": "Its reaction energy is for the product in which AsHC(CH₃)₃ goes to the Ge atom and H to the Si atom, and its other values are for a path on which AsHC(CH₃)₃ goes to the Si atom and H to the Ge atom.", "r²SCAN+rVV10": 0.55, "HSE06-D3(BJ)": 0.64, "rev-vdW-DF2": 0.55, "RPBE": 0.53, "ωB97M-V": 0.87}, {"member": "none", "note": "Its own record lists a doubt. Its reaction energy is for the product in which AsHC(CH₃)₃ goes to the Ge atom and H to the Si atom, and its other values are for a path on which AsHC(CH₃)₃ goes to the Si atom and H to the Ge atom.", "r²SCAN+rVV10": 0.7, "HSE06-D3(BJ)": 0.84, "rev-vdW-DF2": 0.7, "RPBE": 0.68}], "agreement": {"margin": 0.03, "all methods but RPBE": {"on_each_member's_sign": {"agree": 2, "disagree": 0}, "on_each_pair's_order": {"agree": 1, "disagree": 0}}, "all methods": {"on_each_member's_sign": {"agree": 2, "disagree": 0}, "on_each_pair's_order": {"agree": 1, "disagree": 0}}, "HSE06-D3(BJ) against r²SCAN+rVV10": {"on_each_member's_sign": {"agree": 2, "disagree": 0}, "on_each_pair's_order": {"agree": 1, "disagree": 0}, "mean_difference": 0.115, "mean_absolute_difference_as_percent_of_the_mean_size": 18.4, "mean_absolute_difference_in_changes_between_members_as_percent_of_their_mean_size": 33.3}, "rev-vdW-DF2 against r²SCAN+rVV10": {"on_each_member's_sign": {"agree": 2, "disagree": 0}, "on_each_pair's_order": {"agree": 1, "disagree": 0}, "mean_difference": 0.0, "mean_absolute_difference_as_percent_of_the_mean_size": 0.0, "mean_absolute_difference_in_changes_between_members_as_percent_of_their_mean_size": 0.0}, "RPBE against r²SCAN+rVV10": {"on_each_member's_sign": {"agree": 2, "disagree": 0}, "on_each_pair's_order": {"agree": 1, "disagree": 0}, "mean_difference": -0.02, "mean_absolute_difference_as_percent_of_the_mean_size": 3.2, "mean_absolute_difference_in_changes_between_members_as_percent_of_their_mean_size": 0.0}}}, {"quantity": "the saddle's energy from the gas, in eV", "methods_and_checks": ["Plane-wave PAW DFT on slabs in the DFT code, with no zero-point terms. A learned potential proposed the structures, r²SCAN+rVV10 converged them, and any other method is a single point on those. This sort of step missed our check against measurements. Against 3 measured activation energies of hydrides' and HCl's sticking on Si(001) and Ge(001), with zero-point terms added and the lowest of our mechanisms for each, r²SCAN+rVV10 was off by 0.33 eV on average (98% of their mean size), and too low in each. On the same structures the error was 0.26 eV (77%) in HSE06-D3(BJ), 0.21 eV (62%) in rev-vdW-DF2, 0.19 eV (57%) in RPBE. An apparent activation energy of sticking is only a rough measure of the saddle's energy from the gas. RPBE has no dispersion term, so can put a state that dispersion binds, as it does a large adsorbed molecule, far too high. The methods' agreement is therefore also counted without it."], "members": [{"member": "H", "note": "Its reaction energy is for the product in which AsHC(CH₃)₃ goes to the Ge atom and H to the Si atom, and its other values are for a path on which AsHC(CH₃)₃ goes to the Si atom and H to the Ge atom.", "r²SCAN+rVV10": -0.83, "HSE06-D3(BJ)": -0.96, "rev-vdW-DF2": -0.68, "RPBE": 0.1, "ωB97M-V": -0.6}, {"member": "none", "note": "Its own record lists a doubt. Its reaction energy is for the product in which AsHC(CH₃)₃ goes to the Ge atom and H to the Si atom, and its other values are for a path on which AsHC(CH₃)₃ goes to the Si atom and H to the Ge atom.", "r²SCAN+rVV10": -0.87, "HSE06-D3(BJ)": -0.97, "rev-vdW-DF2": -0.67, "RPBE": 0.07}], "agreement": {"margin": 0.03, "all methods but RPBE": {"on_each_member's_sign": {"agree": 2, "disagree": 0}, "on_each_pair's_order": {"agree": 0, "disagree": 0, "too_close_to_tell": 1}}, "all methods": {"on_each_member's_sign": {"agree": 0, "disagree": 2}, "on_each_pair's_order": {"agree": 0, "disagree": 0, "too_close_to_tell": 1}}, "HSE06-D3(BJ) against r²SCAN+rVV10": {"on_each_member's_sign": {"agree": 2, "disagree": 0}, "on_each_pair's_order": {"agree": 0, "disagree": 0, "too_close_to_tell": 1}, "mean_difference": -0.115, "mean_absolute_difference_as_percent_of_the_mean_size": 13.5, "mean_absolute_difference_in_changes_between_members_as_percent_of_their_mean_size": 75.0}, "rev-vdW-DF2 against r²SCAN+rVV10": {"on_each_member's_sign": {"agree": 2, "disagree": 0}, "on_each_pair's_order": {"agree": 0, "disagree": 0, "too_close_to_tell": 1}, "mean_difference": 0.175, "mean_absolute_difference_as_percent_of_the_mean_size": 20.6, "mean_absolute_difference_in_changes_between_members_as_percent_of_their_mean_size": 125.0}, "RPBE against r²SCAN+rVV10": {"on_each_member's_sign": {"agree": 0, "disagree": 2}, "on_each_pair's_order": {"agree": 0, "disagree": 0, "too_close_to_tell": 1}, "mean_difference": 0.935, "mean_absolute_difference_as_percent_of_the_mean_size": 110.0, "mean_absolute_difference_in_changes_between_members_as_percent_of_their_mean_size": 25.0}}}, {"quantity": "the adsorption energy, in eV", "methods_and_checks": ["Plane-wave PAW DFT on slabs in the DFT code, with no zero-point terms. A learned potential proposed the structures, r²SCAN+rVV10 converged them, and any other method is a single point on those. This sort of step missed our check against measurements. Against 3 measured activation energies of hydrides' and HCl's sticking on Si(001) and Ge(001), with zero-point terms added and the lowest of our mechanisms for each, r²SCAN+rVV10 was off by 0.33 eV on average (98% of their mean size), and too low in each. On the same structures the error was 0.26 eV (77%) in HSE06-D3(BJ), 0.21 eV (62%) in rev-vdW-DF2, 0.19 eV (57%) in RPBE. An apparent activation energy of sticking is only a rough measure of the saddle's energy from the gas. RPBE has no dispersion term, so can put a state that dispersion binds, as it does a large adsorbed molecule, far too high. The methods' agreement is therefore also counted without it."], "members": [{"member": "H", "note": "Its reaction energy is for the product in which AsHC(CH₃)₃ goes to the Ge atom and H to the Si atom, and its other values are for a path on which AsHC(CH₃)₃ goes to the Si atom and H to the Ge atom.", "r²SCAN+rVV10": -1.38, "HSE06-D3(BJ)": -1.6, "rev-vdW-DF2": -1.22, "RPBE": -0.43, "ωB97M-V": -1.47}, {"member": "none", "note": "Its own record lists a doubt. Its reaction energy is for the product in which AsHC(CH₃)₃ goes to the Ge atom and H to the Si atom, and its other values are for a path on which AsHC(CH₃)₃ goes to the Si atom and H to the Ge atom.", "r²SCAN+rVV10": -1.57, "HSE06-D3(BJ)": -1.81, "rev-vdW-DF2": -1.37, "RPBE": -0.61}], "agreement": {"margin": 0.03, "all methods but RPBE": {"on_each_member's_sign": {"agree": 2, "disagree": 0}, "on_each_pair's_order": {"agree": 1, "disagree": 0}}, "all methods": {"on_each_member's_sign": {"agree": 2, "disagree": 0}, "on_each_pair's_order": {"agree": 1, "disagree": 0}}, "HSE06-D3(BJ) against r²SCAN+rVV10": {"on_each_member's_sign": {"agree": 2, "disagree": 0}, "on_each_pair's_order": {"agree": 1, "disagree": 0}, "mean_difference": -0.23, "mean_absolute_difference_as_percent_of_the_mean_size": 15.6, "mean_absolute_difference_in_changes_between_members_as_percent_of_their_mean_size": 10.5}, "rev-vdW-DF2 against r²SCAN+rVV10": {"on_each_member's_sign": {"agree": 2, "disagree": 0}, "on_each_pair's_order": {"agree": 1, "disagree": 0}, "mean_difference": 0.18, "mean_absolute_difference_as_percent_of_the_mean_size": 12.2, "mean_absolute_difference_in_changes_between_members_as_percent_of_their_mean_size": 21.1}, "RPBE against r²SCAN+rVV10": {"on_each_member's_sign": {"agree": 2, "disagree": 0}, "on_each_pair's_order": {"agree": 1, "disagree": 0}, "mean_difference": 0.955, "mean_absolute_difference_as_percent_of_the_mean_size": 64.7, "mean_absolute_difference_in_changes_between_members_as_percent_of_their_mean_size": 5.3}}}, {"quantity": "the reaction energy, in eV", "methods_and_checks": ["Plane-wave PAW DFT on slabs in the DFT code, with no zero-point terms. A learned potential proposed the structures, r²SCAN+rVV10 converged them, and any other method is a single point on those. This sort of step missed our check against measurements. Against 3 measured activation energies of hydrides' and HCl's sticking on Si(001) and Ge(001), with zero-point terms added and the lowest of our mechanisms for each, r²SCAN+rVV10 was off by 0.33 eV on average (98% of their mean size), and too low in each. On the same structures the error was 0.26 eV (77%) in HSE06-D3(BJ), 0.21 eV (62%) in rev-vdW-DF2, 0.19 eV (57%) in RPBE. An apparent activation energy of sticking is only a rough measure of the saddle's energy from the gas. RPBE has no dispersion term, so can put a state that dispersion binds, as it does a large adsorbed molecule, far too high. The methods' agreement is therefore also counted without it."], "members": [{"member": "H", "note": "Its reaction energy is for the product in which AsHC(CH₃)₃ goes to the Ge atom and H to the Si atom, and its other values are for a path on which AsHC(CH₃)₃ goes to the Si atom and H to the Ge atom.", "r²SCAN+rVV10": -2.47, "HSE06-D3(BJ)": -2.6, "rev-vdW-DF2": -2.2, "RPBE": -1.47, "ωB97M-V": -2.61}, {"member": "none", "note": "Its own record lists a doubt. Its reaction energy is for the product in which AsHC(CH₃)₃ goes to the Ge atom and H to the Si atom, and its other values are for a path on which AsHC(CH₃)₃ goes to the Si atom and H to the Ge atom.", "r²SCAN+rVV10": -2.43, "HSE06-D3(BJ)": -2.55, "rev-vdW-DF2": -2.14, "RPBE": -1.2}], "agreement": {"margin": 0.03, "all methods but RPBE": {"on_each_member's_sign": {"agree": 2, "disagree": 0}, "on_each_pair's_order": {"agree": 1, "disagree": 0}}, "all methods": {"on_each_member's_sign": {"agree": 2, "disagree": 0}, "on_each_pair's_order": {"agree": 1, "disagree": 0}}, "HSE06-D3(BJ) against r²SCAN+rVV10": {"on_each_member's_sign": {"agree": 2, "disagree": 0}, "on_each_pair's_order": {"agree": 1, "disagree": 0}, "mean_difference": -0.125, "mean_absolute_difference_as_percent_of_the_mean_size": 5.1, "mean_absolute_difference_in_changes_between_members_as_percent_of_their_mean_size": 25.0}, "rev-vdW-DF2 against r²SCAN+rVV10": {"on_each_member's_sign": {"agree": 2, "disagree": 0}, "on_each_pair's_order": {"agree": 1, "disagree": 0}, "mean_difference": 0.28, "mean_absolute_difference_as_percent_of_the_mean_size": 11.4, "mean_absolute_difference_in_changes_between_members_as_percent_of_their_mean_size": 50.0}, "RPBE against r²SCAN+rVV10": {"on_each_member's_sign": {"agree": 2, "disagree": 0}, "on_each_pair's_order": {"agree": 1, "disagree": 0}, "mean_difference": 1.12, "mean_absolute_difference_as_percent_of_the_mean_size": 45.5, "mean_absolute_difference_in_changes_between_members_as_percent_of_their_mean_size": 575.0}}}]}